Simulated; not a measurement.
{"formula": "PdP3", "space_group": "Im-3", "property": "surface energy and work function", "of": {"face": "(1 0 0)", "terminations": ["P, with P at 1.11 Å and Pd at 2.05 Å beneath it as cut", "P, with Pd at 0.94 Å beneath it as cut"]}, "method": {"name": "r²SCAN on a slab", "program": "dft", "known_error": "In our r²SCAN tests, work functions were 0.2 eV too low on average and up to 0.7 (37 faces of 16 crystals), and five elements' mean surface energies within 21% of measurement; compounds' are untested."}, "notes": ["The surface stress is rough: in our test on one face of a metal, it went from 0.8 to 1.9 N/m with the mesh and the thickness.", "The slab's two sides differ, so its energy and stress are their means, and any pair of numbers is in the order of the terminations.", "The slab is bare and stoichiometric. A learned potential (PET-OMat) chose its cut and starting positions, from which r²SCAN relaxed it, with its middle held. A reconstruction may have been missed, and no other thickness was tried."], "structure": {"cell": {"a": 8.181}, "sites": [["Pd", "8c", 0.25, 0.25, 0.25], ["P", "24g", 0, 0.1346, 0.3638]], "relaxed_in": "r²SCAN", "starting_structure": "a calculated one from the Materials Project", "slab": {"atoms": 48, "thickness_A": 12.3, "surface_cell": {"a": 8.18, "b": 8.18, "gamma": 90.0}}}, "values": {"mean_surface_energy_J_per_m2": 0.79, "work_function_eV": [5.6, 5.12], "mean_tensile_surface_stress_averaged_over_directions_N_per_m": 0.1, "outer_atoms_move_out_from_slab_middle_A": [{"P": 0.0}, {"P": {"least": -0.41, "greatest": -0.12}}]}, "ground_state": {"method": "r²SCAN", "program": "dft", "energy_above_hull_meV_per_atom": 81, "magnetic_order": "none"}, "notes_on_the_results": {"notes": ["The cut breaks 6.0 Pd–P (2.44 Å) and 6.0 P–P (2.20 to 2.23 Å) bonds per nm², for the two new faces together."]}, "run_times": {"this_property": ["The learned potential PET-OMat, first guess at the structure, which DFT may not use (16 atoms): 9 s on 4 vCPUs (AMD EPYC).", "The learned potential PET-OMat, screening and relaxations of candidate slabs, 3 runs (at most 112 atoms): from 44 s (1 face) to 3.0 min (9 faces) on 16 vCPUs (AMD EPYC), summing to 5.0 min.", "r²SCAN relaxation in a fixed cell, 4 runs (cell with vacuum): from 47 s (48 atoms, 25 k-points, 5 steps) to 3.0 min (64 atoms, 24 k-points, 8 steps) on 16 vCPUs (AMD EPYC), summing to 8.0 min.", "r²SCAN single point, 7 runs: from 38 s (16 atoms, 784 k-points) to 2.0 min (64 atoms, 40 k-points, cell with vacuum) on 16 vCPUs (AMD EPYC), summing to 9.4 min.", "Together these used 6.0 vCPU-hours.", "These runs were for 4 cuts of its faces together."]}}